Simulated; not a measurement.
{"formula": "Ni3OF5", "space_group": "P1", "property": "refractive index and optical absorption", "method": {"name": "r²SCAN+U by independent particles, moved to HSE06's gap, without excitons, local fields, phonons or spin–orbit coupling", "program": "dft", "known_error": "We have no test on magnets, and in our tests on 54 other crystals with direct gaps over 1.2 eV, it missed the refractive index measured below the gap by 3% on average."}, "notes": ["The onsets share the error of HSE06's gap. In our tests on 44 magnetic insulators of 3d metals, HSE06 missed the measured gap, mostly an edge of absorption, by 0.7 eV on average, and was usually too wide.", "The remaining notes are on the crystal's structure and ground state.", "In our tests on five chlorides and bromides, the gap in r²SCAN with a U was up to 1.5 eV too narrow. We have tested no fluoride, whose gap may be several eV too narrow.", "r²SCAN+U can choose the wrong magnetic order, or give one to a crystal that really has none."], "caution": "Some of these results are doubtful; see the notes after them.", "values": {"refractive_index_at_long_wavelengths": 1.68, "electronic_permittivity": 2.82, "refractive_index_at_589_nm": 1.73, "refractive_index_at_589_nm_by_polarisation": {"at 27° from c": 1.71, "at 46° from b": 1.71, "at 53° from a": 1.76}, "birefringence_at_long_wavelengths": 0.044, "birefringence_at_589_nm": 0.052, "abbe_number": 15, "onset_of_direct_absorption_at_1_per_μm_eV": 3.45, "onset_above_band_gap_eV": 0.54, "onset_of_direct_absorption_at_10_per_μm_eV": 3.59, "direct_absorption_at_589_nm_per_μm": 0, "efficiency_of_an_ideal_solar_cell_0.5_μm_thick_by_direct_absorption_percent": 3.0}, "structure": {"cell": {"a": 5.561, "b": 5.573, "c": 7.249, "alpha": 72.24, "beta": 72.31, "gamma": 72.37}, "sites": [["Ni", "1a", 0, 0, 0], ["Ni", "1a", 0.0048, 0.0119, 0.4965], ["Ni", "1a", 0.3264, 0.3349, 0.1734], ["Ni", "1a", 0.3452, 0.3446, 0.6704], ["Ni", "1a", 0.6666, 0.6651, 0.8293], ["Ni", "1a", 0.682, 0.6534, 0.3425], ["O", "1a", 0.5744, 0.5659, 0.632], ["O", "1a", 0.9771, 0.3611, 0.3356], ["F", "1a", 0.0366, 0.645, 0.6671], ["F", "1a", 0.1086, 0.1101, 0.7012], ["F", "1a", 0.2333, 0.2324, 0.9676], ["F", "1a", 0.3038, 0.6976, 0.0006], ["F", "1a", 0.3767, 0.962, 0.3349], ["F", "1a", 0.4391, 0.4324, 0.3701], ["F", "1a", 0.6423, 0.0336, 0.67], ["F", "1a", 0.6952, 0.3025, 0.0046], ["F", "1a", 0.768, 0.7634, 0.037], ["F", "1a", 0.906, 0.8984, 0.2985]], "relaxed_in": "r²SCAN+U (U = 2.4 eV on Ni)", "starting_structure": "a calculated one from the Alexandria database"}, "ground_state": {"method": "r²SCAN+U", "program": "dft", "energy_above_hull_meV_per_atom": 68, "magnetic_order": "antiferromagnetic"}, "notes_on_the_results": {"notes": ["Every transition is moved up by 1.53 eV, which makes the least direct gap 2.91 eV, as in HSE06. That is also its band gap.", "The transition across r²SCAN+U's least direct gap is forbidden or nearly so: its Kane energy 2|p|²/m is under 0.01 eV. No transition at that point up to 3.0 eV higher has a mean Kane energy of 1 eV.", "Direct absorption that is under 1 per μm, but can still matter in a thick piece, begins at the least direct gap of 2.91 eV.", "Some polarisation reaches 1 per μm at 2.99 eV, but from 3.13 to 3.30 eV none does, and only at 3.49 eV do they all. The first polarisation lies at 57° from b and the last at 45° from a, 45° apart. In between, the strongest absorption falls back to 0.44 per μm, at 3.16 eV.", "Up to 10 eV, the mean ε₂, smoothed by 0.1 eV, has peaks of 2.5 at 3.9 eV and 1.2 at 6.8 eV.", "Sunlight (AM1.5G) offers 2.4 mA/cm² above the band gap of 2.91 eV, of which a film 500 nm thick on a mirror, with no reflection at its front, absorbs 1.3. With only the radiative loss of a perfect absorber with that gap, a film's efficiency would be 3.0%. That is as uncertain as the absorption near the edge.", "The shift exceeds the gap that it corrects, so the strength of the absorption near the edge is uncertain. Where that absorption is strong, the index is uncertain too, even at long wavelengths. In a magnet one shift for all transitions is crude, and those within an ion's own shell, which colour many such crystals, are missing.", "A weaker band lies below the main absorption, and the onset at 1 per μm may be either's."]}, "run_times": {"this_property": ["HSE06 single point with band energies (36 atoms, 20 k-points, bands at 6 k-points, spin-polarised): 2.5 min on 32 vCPUs (Intel Xeon).", "r²SCAN+U single point with independent-particle optics (36 atoms, 112 k-points, 28-point k-mesh for the optics, 343 bands, k·p interpolation between the k-points, spin-polarised): 6.8 min on 16 vCPUs (Intel Xeon).", "r²SCAN+U single point with independent-particle optics (36 atoms, 112 k-points, 1 k-point for the optics, 104 empty bands, spin-polarised): 13 min on 16 vCPUs (Intel Xeon).", "Together these used 6.6 vCPU-hours."]}}